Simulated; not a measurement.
{"material": "amorphous Hf₇₃Sr₁₅Si₁₂ oxide", "family": "amorphous high-κ oxides", "design": {"base": "Hf", "second": "Sr", "second_percent": 15, "third": "Si", "third_percent": 12, "fourth": null, "fourth_percent": 0, "nitrogen": 0}, "nominal_atomic_percent": {"Hf": 25.61, "O": 64.91, "Si": 4.21, "Sr": 5.26}, "method": "One cell of this glass, which learned potentials quenched from the melt and DFT then relaxed. One cell's values scatter about the glass's. Springs kept the hot anions from pairing. So fast a quench leaves more disorder than a real glass has, and the composition may really crystallise or unmix. VASP then calculated the cells in r²SCAN+rVV10 at one k-point, without spin. A cell counts as relaxed if no force is over 0.15 eV/Å. A learned potential proposes how the ions follow a strain or a field, and directions in which it slides are pinned. That can leave one cell's modulus a fifth too high. The moduli are Voigt's averages, an upper bound. Neighbours are counted within 1.32 times the cation's usual distance to its three nearest anions, and their means are over the cations. The mean bond length averages each kind of bond's median. The formation energy is from the elements' crystals and molecules, whose runs had their own cutoff and k-meshes, with no correction. The electrons' responses are plain r²SCAN's. The spectrum is of independent electrons on a finer mesh, with the empty bands raised by HSE06's shift. Tauc's line is fitted where α is 30,000 to 200,000 per cm, and no gap is given where it ends well below the cells' lowest transitions. The index is at 633 nm, from ε∞ in a finite field, with that spectrum's dispersion.", "check_against_measurements": {"summary": "Against measurements on dense films and bulk glasses of oxides and oxynitrides, this method's mean error, and its root-mean-square error in a change, were: density 1% low and 5% (45 cases); Young's modulus 18% low and 21% (29 cases); index 1% high and 3% (34 cases); dielectric constant κ 3% low and 37% (76 cases); Tauc gap 13% low and 23% (31 cases, and 1 with no value). Over amorphous materials of all sorts, they were 1% high and 2% for 50 bond lengths, and 1% high and 13% for 53 coordination numbers. No formation energy or thermal conductivity was compared.", "properties": {"density": {"bar": "met", "least_change_taken_as_resolved": "12%"}, "Young's modulus": {"bar": "missed, with an error in a change of 21% (23% among films), against a bar of 11% and 64% for predicting no change", "least_change_taken_as_resolved": "26%"}, "refractive index": {"bar": "missed, with an error in a change of 4.1% among films, against a bar of 3.5% and 19% for predicting no change", "least_change_taken_as_resolved": "7%"}, "dielectric constant κ": {"bar": "missed, with an error in a change of 37% (45% among films), against a bar of 15% and 90% for predicting no change", "least_change_taken_as_resolved": "57%"}, "Tauc gap": {"bar": "missed, with an error in a change of 23%, against a bar of 9% and 39% for predicting no change", "least_change_taken_as_resolved": "26%"}, "mean bond length": {"bar": "missed, with an error in a change of 2.7% among films, against a bar of 2% and 22% for predicting no change", "least_change_taken_as_resolved": "4%"}, "mean coordination number": {"bar": "missed, with an error in a change of 13% (15% among films), against a bar of 10% and 69% for predicting no change", "least_change_taken_as_resolved": "17%"}}}, "atoms_in_the_cell": {"Hf": 26, "O": 65, "Si": 4, "Sr": 5}, "density_g_per_cm3": 8.073, "youngs_modulus_gpa": 134.646, "mean_coordination": 6.2, "mean_bond_length_angstrom": 2.158, "formation_energy_ev_per_atom": -3.595, "bulk_modulus_gpa": 117.501, "shear_modulus_gpa": 51.431, "failures": [], "structure_from_the_learned_potential": {"cubic_cell_side_angstrom": 10.891, "positions_angstrom": {"Hf": [[6.471, 5.834, 5.818], [10.056, 10.777, 5.185], [9.061, 0.793, 0.137], [10.567, 8.93, 7.942], [1.545, 1.737, 1.719], [1.482, 0.162, 8.902], [6.7, 3.056, 1.056], [1.284, 9.382, 3.208], [2.951, 6.651, 3.699], [4.154, 1.877, 9.773], [0.223, 3.178, 4.63], [8.09, 8.561, 10.47], [2.839, 0.762, 5.744], [5.169, 8.647, 4.167], [7.575, 9.039, 6.805], [8.677, 5.258, 3.42], [6.03, 6.308, 9.144], [3.09, 5.668, 10.143], [7.909, 3.96, 9.068], [4.458, 3.499, 3.828], [6.13, 6.013, 1.702], [10.325, 6.051, 9.485], [10.409, 6.756, 5.48], [8.268, 8.821, 2.876], [9.722, 1.421, 7.71], [0.91, 3.225, 9.911]], "O": [[1.243, 7.506, 4.518], [3.09, 0.766, 7.762], [10.694, 6.914, 7.573], [7.838, 4.677, 1.704], [5.596, 4.099, 5.442], [2.244, 1.513, 10.413], [8.292, 1.746, 1.811], [8.24, 2.7, 7.588], [9.4, 7.156, 3.586], [1.678, 9.127, 8.169], [6.637, 4.907, 7.749], [5.822, 1.548, 8.652], [4.378, 1.708, 4.896], [8.813, 3.263, 4.034], [1.297, 10.649, 4.831], [0.193, 10.764, 7.093], [6.396, 7.388, 7.288], [1.893, 2.533, 5.552], [10.173, 1.87, 5.793], [6.07, 10.088, 7.657], [10.727, 5.811, 0.554], [0.372, 4.952, 5.658], [10.804, 4.701, 2.971], [0.698, 2.103, 8.301], [6.797, 5.972, 3.703], [8.814, 9.837, 1.068], [7.686, 7.502, 1.37], [8.598, 8.653, 8.482], [8.497, 0.032, 6.755], [8.545, 5.74, 5.566], [10.734, 1.908, 0.302], [7.922, 2.357, 10.352], [2.116, 6.016, 2.008], [5.132, 1.887, 0.573], [1.512, 9.941, 10.591], [10.093, 0.064, 9.332], [1.514, 3.863, 0.909], [6.432, 2.343, 3.227], [10.493, 8.131, 10.047], [6.216, 9.518, 2.628], [2.222, 10.817, 2.112], [3.297, 3.682, 9.467], [8.275, 6.173, 9.559], [5.204, 4.265, 2.056], [4.788, 6.343, 0.104], [4.626, 10.568, 9.88], [7.183, 8.648, 4.84], [9.927, 4.032, 9.358], [4.031, 6.242, 8.501], [6.362, 4.467, 10.372], [2.187, 7.439, 10.499], [8.264, 0.626, 4.245], [1.296, 5.146, 9.154], [9.716, 8.755, 6.033], [7.384, 10.589, 10.0], [3.118, 4.832, 4.45], [0.25, 1.821, 3.162], [3.222, 8.759, 3.29], [4.611, 7.035, 5.296], [3.125, 2.467, 2.659], [4.74, 7.094, 2.639], [10.073, 9.708, 3.482], [6.239, 8.16, 9.965], [0.682, 8.379, 1.598], [4.277, 10.016, 5.341]], "Si": [[0.986, 8.472, 0.045], [6.041, 10.855, 9.097], [8.039, 1.961, 3.401], [0.789, 5.147, 1.673]], "Sr": [[4.64, 0.552, 2.641], [4.163, 8.735, 0.648], [6.489, 1.768, 6.221], [2.533, 4.508, 6.871], [3.972, 8.622, 7.436]]}}, "structure_relaxed_by_dft": {"cubic_cell_side_angstrom": 10.862, "positions_angstrom": {"Hf": [[6.443, 5.816, 5.797], [10.055, 10.769, 5.17], [9.034, 0.771, 0.135], [10.531, 8.939, 7.932], [1.529, 1.718, 1.7], [1.484, 0.173, 8.9], [6.685, 3.029, 1.038], [1.276, 9.342, 3.212], [2.953, 6.635, 3.683], [4.13, 1.879, 9.719], [0.248, 3.177, 4.627], [8.06, 8.519, 10.44], [2.842, 0.757, 5.753], [5.158, 8.622, 4.153], [7.572, 9.006, 6.774], [8.661, 5.235, 3.395], [5.999, 6.29, 9.116], [3.061, 5.657, 10.149], [7.876, 3.944, 9.029], [4.438, 3.484, 3.805], [6.112, 5.984, 1.693], [10.287, 6.045, 9.444], [10.373, 6.738, 5.479], [8.258, 8.792, 2.87], [9.696, 1.436, 7.694], [0.902, 3.234, 9.88]], "O": [[1.244, 7.485, 4.497], [3.11, 0.818, 7.774], [10.658, 6.91, 7.557], [7.817, 4.652, 1.689], [5.541, 4.088, 5.447], [2.243, 1.511, 10.409], [8.269, 1.719, 1.804], [8.21, 2.709, 7.535], [9.377, 7.134, 3.567], [1.686, 9.116, 8.163], [6.6, 4.894, 7.726], [5.826, 1.557, 8.625], [4.359, 1.694, 4.867], [8.788, 3.256, 4.025], [1.309, 10.62, 4.824], [0.217, 10.755, 7.072], [6.378, 7.367, 7.26], [1.905, 2.531, 5.56], [10.155, 1.884, 5.789], [6.073, 10.063, 7.625], [10.694, 5.79, 0.545], [0.385, 4.945, 5.659], [10.793, 4.697, 2.975], [0.702, 2.093, 8.293], [6.77, 5.924, 3.696], [8.805, 9.791, 1.06], [7.642, 7.469, 1.37], [8.569, 8.621, 8.456], [8.494, 0.028, 6.757], [8.53, 5.727, 5.553], [10.699, 1.897, 0.29], [7.921, 2.344, 10.31], [2.141, 5.999, 1.97], [5.119, 1.866, 0.555], [1.48, 9.936, 10.591], [10.077, 0.033, 9.297], [1.508, 3.843, 0.91], [6.409, 2.338, 3.217], [10.459, 8.107, 10.025], [6.197, 9.501, 2.617], [2.213, 10.775, 2.117], [3.259, 3.679, 9.434], [8.231, 6.169, 9.536], [5.187, 4.238, 2.039], [4.775, 6.326, 0.103], [4.609, 10.535, 9.831], [7.177, 8.592, 4.813], [9.896, 4.025, 9.303], [4.0, 6.231, 8.485], [6.332, 4.444, 10.343], [2.187, 7.443, 10.478], [8.236, 0.621, 4.25], [1.285, 5.159, 9.133], [9.699, 8.746, 6.016], [7.367, 10.562, 9.979], [3.088, 4.814, 4.419], [0.239, 1.803, 3.166], [3.225, 8.743, 3.297], [4.588, 6.999, 5.288], [3.099, 2.466, 2.644], [4.733, 7.074, 2.635], [10.05, 9.691, 3.474], [6.199, 8.153, 9.923], [0.661, 8.332, 1.611], [4.271, 9.988, 5.35]], "Si": [[0.972, 8.455, 0.059], [6.032, 10.829, 9.064], [8.015, 1.952, 3.393], [0.793, 5.14, 1.664]], "Sr": [[4.616, 0.544, 2.622], [4.165, 8.721, 0.643], [6.469, 1.74, 6.189], [2.58, 4.538, 6.858], [3.973, 8.601, 7.448]]}}, "run_times": ["melt and quench on the learned potential PET-MAD-S 1.6 (with VASP's single points, to correct its pressure), 6 runs (99 to 102 atoms): 7,387 to 12,648 s each on 4 vCPUs (AMD EPYC).", "r²SCAN+rVV10 relaxation in VASP, 6 runs (99 to 102 atoms): 317 to 5,409 s each on 16 vCPUs (AMD EPYC, Intel Xeon).", "r²SCAN response to a field in VASP, 4 runs (99 to 100 atoms): 1,386 to 3,095 s each on 16 vCPUs (AMD EPYC).", "r²SCAN+rVV10 force constants in VASP, 4 runs (99 to 100 atoms): 817 to 1,408 s each on 16 vCPUs (AMD EPYC).", "r²SCAN+rVV10 elastic constants in VASP, 6 runs (99 to 102 atoms): 1,274 to 2,106 s each on 16 vCPUs (AMD EPYC).", "HSE06 levels in VASP, 4 runs (99 to 100 atoms): 171 to 357 s each on 16 vCPUs (AMD EPYC, Intel Xeon).", "r²SCAN optical spectrum in VASP, 4 runs (99 to 100 atoms): 604 to 1,406 s each on 16 vCPUs (AMD EPYC, Intel Xeon)."]}